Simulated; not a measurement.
{"formula": "Ca2Pd2Ga", "space_group": "C2/c", "property": "Seebeck coefficient against doping and temperature", "of": {"carriers": "electrons"}, "method": {"name": "Boltzmann equation at a constant relaxation time, on r²SCAN's bands with spin–orbit coupling", "program": "The DFT code and BoltzTraP2 26.3.1", "known_error": "In our tests on six undoped semimetals at 300 K, it had the wrong sign in four, and missed the measured coefficients by 9 to 177 μV/K. In later tests with the DFT code on ScAs and WSi₂, whose bands overlap by over 1 eV, it had the right signs, and missed their small coefficients by up to 7 μV/K. Our only test on a doped crystal whose bands overlap by over 0.1 eV in r²SCAN was Cu₃SbSe₄, which is really a semiconductor, and there it missed measured coefficients by up to 340 μV/K."}, "notes": ["Each mass is that of one parabolic band with as many electrons and the same conductivity or Seebeck coefficient. Those are of the electrons alone, and count the undoped crystal's own among them.", "The values without an axis are for grains of all orientations side by side. In so low a symmetry the axes are the conductivity's principal ones, which are found anew at each doping and temperature.", "While one sign of carrier conducts, the coefficient depends on how the relaxation time changes with energy, and not on its length. The second set of values has scattering in proportion to the density of states, which in doped crystals missed measurements by more, nearly always falling short, and sometimes had the wrong sign. Among undoped semimetals it had the measured sign in CoSi, NbP, NbAs, TaAs and ScAs, but on r²SCAN's bands not in Fe₂VAl.", "Doping only moves the Fermi level in the static crystal's bands, which is crude at 10²¹ per cm³. Phonon drag and polarons are left out, and whether the crystal can be so doped or so heated isn't calculated."], "caution": "Some of these results are doubtful; see the notes after them.", "structure": {"cell": {"a": 9.877, "b": 5.682, "c": 7.802, "beta": 103.09}, "sites": [["Ca", "8f", 0.1499, 0.1359, 0.1497], ["Pd", "8f", 0.1278, 0.3679, 0.5026], ["Ga", "4e", 0, 0.6337, 0.25]], "relaxed_in": "r²SCAN", "starting_structure": "a calculated one from the Materials Project"}, "values": {"seebeck_coefficient_microvolt_per_K": null}, "ground_state": {"method": "r²SCAN", "program": "dft", "energy_above_hull_meV_per_atom": 0, "magnetic_order": "none"}, "notes_on_the_results": {"notes": ["The interpolation misses further points by about 16 meV, which is more than our check allows. So the figures are only a guide, and aren't counted as this crystal's values.", "The undoped crystal's own electrons and holes change the coefficient by 10 μV/K or more up to 10²⁰ per cm³ at 300 K, up to 10²¹ at 600 K and up to 10²¹ at 900 K, and the second set's often at heavier doping and lower temperature too. Those values, of which some even have their sign reversed, hang on the overlap, and on giving electrons and holes the same relaxation time.", "The bands have an overlap of 0.86 eV, against an overlap of 0.82 eV without spin–orbit coupling. A narrow gap or an overlap can change much with the method, and these results with it.", "Within 0.3 eV of their bottom, the conduction bands have minima at a point near k = (0.35, 0.54, 0.04) (4 valleys). Here k is in the reciprocal axes of the conventional cell. Valleys with a barrier of under 15 meV between them count as one.", "BoltzTraP2 interpolated the bands from 641 k-points that symmetry leaves distinct, and misses further points in and around the overlap by about 16 meV.", "If the real crystal has a gap, even HSE06 may leave it too narrow or closed, since the structure was relaxed without one, which can move the bonds that set it.", "The undoped values hang on the overlap, and the coefficient above all on the assumption that electrons and holes have the same relaxation time. At 300, 600 and 900 K the two sets disagree even in its sign, so the bands alone don't settle it.", "The highest power factor is sought among the dopings of 10¹⁷ to 10²¹ per cm³ that give the coefficient the carriers' own sign, and leave the Fermi level within 0.5 eV of the overlap. At 300, 600 and 900 K it is still rising at one of those limits. At 300, 600 and 900 K its coefficient is under 100 μV/K in size, so the carriers' own conduction of heat would leave a poor thermoelectric."]}, "run_times": {"this_property": ["r²SCAN+SOC single point with band energies, 6 runs (10 atoms, 240 k-points): from 35 s (bands at 48 k-points) to 70 s (bands at 148 k-points) on 16 vCPUs (AMD EPYC), summing to 5.6 min.", "BoltzTraP2, band interpolation and Boltzmann transport (10 atoms, 11 bands, 641 irreducible k-points): 45 s on 4 vCPUs (AMD EPYC).", "BoltzTraP2, band interpolation and search for valleys (10 atoms, 11 bands, 641 irreducible k-points): 31 s on 4 vCPUs (AMD EPYC).", "Together these used 94 vCPU-minutes."]}}